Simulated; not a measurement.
{"formula": "NaLiCO3", "space_group": "P-62m", "property": "orbital make-up of the electronic states", "method": {"name": "r²SCAN, with Löwdin's projections of the states", "program": "our DFT code", "known_error": "In our tests on 61 crystals, our DFT code and VASP agreed within 0.05 eV on a centre and 1 point on a share nine times in ten, but another choice of orbitals often changes a share by 10 to 60% of itself, and typically moves a centre by 0.1 eV, or by 0.3 for an early metal's d and 0.7 for a metal's p."}, "notes": ["Our DFT code projects the states on free atoms' orbitals, made orthogonal by Löwdin's method, and our own script averages over energy, so counts and shares are approximate.", "A shell's centre is the mean energy of the middle 80% of its filled states, over all its element's atoms, and its marks are the means around their 10% and 90% points. Its count includes its share of the bonds, so a formally empty shell has one too.", "What a shell has below the lowest energy that is counted, as in the 2s bands of N, O and F, is left out, so its count can be short.", "Energies are from the valence-band top, and states are counted down to −12 eV. A shell may have gaps between its marks, so its centre is a mean and needn't be a level. Weight in a distant band can pull a mark far out, and the centre too.", "The shares of the highest filled and the lowest empty state are means over any states that are degenerate with them. Those within 0.3 eV can differ, since a flatter band nearby can outweigh that state.", "The remaining notes are on the crystal's structure and ground state.", "The gap in r²SCAN is typically 20 to 30% too narrow, by our tests."], "caution": "Some of these results are doubtful; see the notes after them.", "values": {"filled_shells": {"C 2p": {"electrons_per_atom": 1.4, "centre_eV": -5.96, "lower_mark_eV": -6.7, "upper_mark_eV": -5.1}, "O 2p": {"electrons_per_atom": 4.9, "centre_eV": -3.08, "lower_mark_eV": -7.0, "upper_mark_eV": -0.5}}, "shares_within_0.3_eV_of_the_valence_band_top_percent": {"O 2p": 99, "the rest": 1}, "shares_within_0.3_eV_of_the_conduction_band_bottom_percent": {"O 2p": 2, "the rest": 98}, "shares_of_the_highest_filled_state_percent": {"O 2p": 99, "the rest": 1}, "shares_of_the_lowest_empty_state_percent": {"the rest": 100}}, "structure": {"cell": {"a": 8.305, "c": 3.316}, "sites": [["Na", "3f", 0.3476, 0, 0], ["Li", "3g", 0.7129, 0, 0.5], ["C", "1a", 0, 0, 0], ["C", "2d", "1/3", "2/3", 0.5], ["O", "3f", 0.8452, 0, 0], ["O", "6k", 0.2374, 0.4879, 0.5]], "relaxed_in": "r²SCAN", "starting_structure": "a calculated one from the Open Quantum Materials Database"}, "ground_state": {"method": "r²SCAN", "program": "our DFT code", "energy_above_hull_meV_per_atom": 13, "magnetic_order": "none"}, "notes_on_the_results": {"notes": ["The rest of the states lies in shells that aren't named, such as most elements' outer s, or in no orbital, as between the atoms. At the conduction-band bottom it is so large that the named shells are a poor description. Most metals' empty p shells aren't projected on, so their neighbours' counts and shares take in part of that weight.", "The remaining notes are on the crystal's structure and ground state.", "The crystal lies 13 meV per atom above another structure of this formula, a measured one (COD 2004377) in space group P1."]}, "run_times": {"this_property": ["Our DFT code, r²SCAN single point with density of states (18 atoms, 128 k-points, 1,088-point k-mesh for the density of states): 17 s on 16 vCPUs (AMD EPYC)."]}}